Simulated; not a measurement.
{"property": "core-level binding energies and their shifts (XPS)", "surface": "bare cubic TaN(100), distorted", "species": "Si2H6 (disilane), after a reaction on the surface. It is split into 2 × SiH3 (bonded to the surface's Ta). Within the adsorbate 1 Si–Si bond opened.", "slab": "The slab was cut from the bulk crystal, with 3 atomic layers. The lowest is held at the bulk's places. The best arrangements from annealing with the learned potential PET-MAD-S were at most 0.01 eV lower in DFT. Here its cell has 48 Ta, 48 N, 2 Si and 6 H in all, on 1.54 nm², which makes 0.65 of the added species per nm². Real cubic TaN has vacancies. This perfect, thin slab distorts, which lifts one top N in four and lowers the energy by about 0.17 eV for each top Ta. That pattern is this cell's, not a measured one, and an adsorbate can change it. The clean face is metastable, as a rearranged form of a slab of 64 atoms lies about 0.9 eV lower in r²SCAN+rVV10.", "definition": "A binding energy is the energy that takes one electron out of that atom's core shell, with the other electrons relaxed and the nuclei held, as in the main line of an X-ray photoelectron spectrum (XPS). It counts from the Fermi level. For a shift from a gas, the clean face's work function is added. A shift is this line less the other, so that a positive one is a higher binding energy. Its initial-state part is the change in the depth of the shell's Kohn–Sham level without a hole, and its final-state part is the rest, which is negative where the hole is better screened. Satellites, multiplets and vibrations are left out.", "method": "Plane-wave PAW DFT in VASP 6.6.1, in r²SCAN, RPBE and PBEsol, all on that one structure, with a cutoff of 450 eV, real-space projectors, Gaussian smearing of 0.15 eV, a Γ-centred 3×3 mesh, and the Coulomb kernel cut off across the vacuum. The PAW files are Ta_pv, N_GW, Si_GW and H. Each energy is the difference of two self-consistent total energies, with and without the hole (ΔSCF). The hole is spherical and has no spin, and the rest of the core is frozen. The runs have no spin. The electron goes to the Fermi level. Our own classical correction, for a charge and its mirror image with the calculated dipole, takes out the repulsion of the hole's periodic images. Charges are Bader's, from critic2, and count the hole's own. They're only a rough guide to a shift, since a hole makes its atom's basin swell, and the border between two atoms of one element moves easily. So a species' gain of Bader electrons overstates what the hole draws from the slab, most of all where its atom is bonded to the surface. A bond here is a distance within about 0.4 Å of the sum of two covalent radii. For H that is 0.3 Å, so a line's fragment may be named without an H that bridges to the surface.", "scale": "The calculation gives only differences, so each functional is made to match one measured line of each element, which no shift depends on: Si 2p3/2 at 107.1 eV in SiH4 gas (our estimate from the 107.3 eV that Ozaki et al., 2016 give for Si 2p, which we take for the doublet's centre); Ta 4f7/2 at 21.6 eV from the Fermi level in tantalum (as given by the X-Ray Data Booklet); N 1s at 405.52 eV in NH3 gas (as given by Jana and Herbert, 2023).", "known_errors": "Our lab check was on faces of metals, clean and with atoms or small molecules. r²SCAN missed 19 measured shifts of the substrate's own top atoms by 0.07 eV on average, or 20% of their mean size (RPBE by 0.06 eV and PBEsol by 0.06 eV), and by 0.1 at most, and had the right sign in 15 of the 15 of 0.2 eV or more. It missed 34 binding energies by 0.20 eV on average, or 0.05% (RPBE by 0.26 eV and PBEsol by 0.27 eV), and by 0.7 at most. In a change of those from one species or surface to another it missed by 0.29 eV, or 23% of the changes' mean size. That met our own marks. It had no case like this one, with such a species on this sort of substrate, so these values' errors may be larger. The scale of Ta is set in a metallic crystal, and carries over to other materials less well. On such scales r²SCAN's binding energies of gases were off from measurements by -0.1 to +0.1 eV for Sn, -1.2 to -0.3 eV for Ti, -1.1 to -0.3 eV for Cr, +0.3 to +0.4 eV for Fe and +0.2 to +0.9 eV for Co (at most 0.3%), and no other element was tested. A distance between such a line and another element's has that error too, and shifts between like compounds should be surer. On the molecules by which we chose the PAW files, r²SCAN's shifts differed on average from those of all-electron PySCF, whose whole core relaxes, by 0.18 eV for Si (7%; 6 molecules; 0.11 eV in the final-state part alone), 0.19 eV for Ta (6%; 3 molecules; 0.07 eV in the final-state part alone) and 0.04 eV for N (1%; 8 molecules; 0.02 eV in the final-state part alone). In tests on Al, Cu or Ru, a line moved by 0.02 eV on average and 0.07 at most with the holes twice as far apart, at the same coverage (6 holes, in PBEsol); by 0.01 eV on average and 0.02 at most with a finer k-mesh (6 holes, in PBEsol); by 0.04 eV on average and 0.14 at most with a cutoff of 600 eV and exact projectors (6 holes, in r²SCAN). At the top of a tall species the holes' distance moved one by 0.11 eV. No thicker slab of a metal was tested. No shift of a surface species from a free molecule was checked against measurements, and such a one also has the error of the face's vacuum level. The lines are for this coverage, and include the field of the species in the other cells. In three PBEsol tests outside metals, a quarter of the coverage moved a line by 0.14 to 0.37 eV, or 14 to 27% of the species' change to the vacuum level. A line also depends on its structure: bonds 0.02 Å shorter moved one molecule's Hf 4f by 0.22 eV.", "substrate": {"about": "Its own lines are of a hole in a supercell of 128 atoms of the bulk crystal, at the slab's calculated lattice. The scales' crystals have lattices of their own, so even a pure metal's line can differ a little from the one that sets its scale.", "doubt": "Ta's levels in the clean slab's middle lie 0.8 eV higher than the bulk's, from the Fermi level in r²SCAN. So the slab is probably too thin, or too distorted, and its lines and shifts may be off by as much.", "binding_energy_eV": {"Ta 4f7/2": {"r²SCAN": 24.02, "RPBE": 23.92, "PBEsol": 23.89}, "N 1s": {"r²SCAN": 398.42, "RPBE": 398.45, "PBEsol": 398.64}}, "clean_face's_work_function_eV": {"r²SCAN": 3.28, "RPBE": 3.18, "PBEsol": 3.49}, "work_function_with_the_species_in_r²SCAN_eV": 3.7}, "lines": [{"line": "Si 2p3/2", "atom": "Si1", "which_is": "Si in SiH3, bonded to 3 H, and to 2 Ta of the surface", "atoms_like_it_with_itself": 2, "bond_lengths_ang": {"H": [1.49, 1.5, 1.63], "surface Ta": [2.6, 2.91]}, "height_over_the_clean_face's_outermost_heavy_atom_ang": 1.8, "binding_energy_eV": {"r²SCAN": 100.15, "RPBE": 100.17, "PBEsol": 100.15}, "shifts": [{"from": "free Si2H6's Si bonded to 3 H and Si", "eV": {"r²SCAN": -3.15, "RPBE": -3.23, "PBEsol": -2.98}, "initial-state_part_in_r²SCAN_eV": -0.5, "final-state_part_in_r²SCAN_eV": -2.65}], "in_r²SCAN": {"bader_charge_without_and_with_the_hole_e": [1.53, 0.8], "species'_gain_of_bader_electrons_with_the_hole": 0.8, "correction_for_the_hole's_images_already_included_eV": -0.02}}, {"line": "Ta 4f7/2", "atom": "Ta2", "which_is": "surface Ta bonded to H and 5 N, and to Si of the species", "atoms_like_it_with_itself": 2, "bond_lengths_ang": {"H": [1.95], "N": [2.19, 2.22, 2.28, 2.29, 2.36], "species Si": [2.91]}, "height_over_the_clean_face's_outermost_heavy_atom_ang": -0.6, "binding_energy_eV": {"r²SCAN": 23.78, "RPBE": 23.65, "PBEsol": 23.62}, "shifts": [{"from": "the substrate's own line", "eV": {"r²SCAN": -0.24, "RPBE": -0.26, "PBEsol": -0.27}, "initial-state_part_in_r²SCAN_eV": -0.35, "final-state_part_in_r²SCAN_eV": 0.11}], "in_r²SCAN": {"bader_charge_without_and_with_the_hole_e": [1.77, 1.28], "range_of_the_like_atoms'_initial-state_shifts_from_this_one_eV": [0.0, 0.07], "correction_for_the_hole's_images_already_included_eV": 0.0}}, {"line": "Ta 4f7/2", "atom": "Ta3", "which_is": "surface Ta bonded to 5 N, and to Si of the species", "atoms_like_it_with_itself": 2, "bond_lengths_ang": {"N": [2.21, 2.22, 2.24, 2.36, 2.36], "species Si": [2.6]}, "height_over_the_clean_face's_outermost_heavy_atom_ang": -0.5, "binding_energy_eV": {"r²SCAN": 23.6, "RPBE": 23.46, "PBEsol": 23.43}, "shifts": [{"from": "the substrate's own line", "eV": {"r²SCAN": -0.42, "RPBE": -0.45, "PBEsol": -0.47}, "initial-state_part_in_r²SCAN_eV": -0.57, "final-state_part_in_r²SCAN_eV": 0.15}], "in_r²SCAN": {"bader_charge_without_and_with_the_hole_e": [1.66, 1.12], "range_of_the_like_atoms'_initial-state_shifts_from_this_one_eV": [0.0, 0.16], "correction_for_the_hole's_images_already_included_eV": 0.0}}], "agreement_of_the_functionals": {"shifts_whose_sign_they_agree_on": 3, "shifts_whose_sign_they_disagree_on": 0, "their_mean_span": "0.10 eV, or 8% of the shifts' mean size"}, "clean_face's_top_atoms'_binding_energies_in_r²SCAN_eV": ["Ta bonded to 5 N, 0.7 Å deep: 23.85"], "structure": {"about": "In Å, with z along the outward normal. The atoms with lines are numbered, and the rest of the species and the slab's nearest atoms follow.", "cell_ang": [[12.409, 0.0, 0.0], [0.0, 12.409, 0.0], [0.0, 0.0, 18.0]], "atoms": ["Si1 0.00 0.00 0.00", "Ta2 1.64 -0.04 -2.40", "Ta3 -1.17 -0.04 -2.32", "H 1.56 0.06 -0.45", "H 0.11 1.21 0.88", "H 0.17 -1.18 0.90", "Si -2.59 -3.08 -0.03", "H -2.78 -1.90 0.87", "H -2.63 -4.29 0.84", "H -4.14 -3.18 -0.46", "Ta -4.42 -3.15 -2.43", "N 0.29 -1.73 -2.15", "N 0.23 1.67 -2.30", "N -2.92 -1.41 -2.38", "N 1.84 -0.17 -4.66", "N 3.38 -1.52 -2.38", "N -1.36 0.10 -4.67", "N -2.86 1.60 -2.40", "N 3.34 1.61 -2.41", "Ta -1.40 -3.04 -2.37", "Ta 0.15 -1.45 -4.34", "N -2.80 -4.74 -2.37", "N -6.01 -4.64 -2.03", "Ta 0.38 1.53 -4.55", "N -5.94 -1.51 -2.20", "Ta 3.13 1.55 -4.59", "Ta -2.77 -1.66 -4.54", "Ta 1.77 -3.21 -2.55", "Ta 3.55 -1.54 -4.58", "Ta 1.69 3.25 -2.52", "Ta -1.18 3.27 -2.51", "Ta -3.01 1.55 -4.63", "Ta -4.53 0.15 -2.51", "Ta 5.03 0.13 -2.52"]}, "run_times": ["the ground state of a slab in VASP, in PBEsol and then RPBE and then r²SCAN (104 atoms): 2,494 s on 16 vCPUs (AMD EPYC).", "a core hole of a slab in VASP, in PBEsol and then RPBE and then r²SCAN, 3 runs (104 atoms): 1,817 to 2,930 s each on 16 vCPUs (AMD EPYC, Intel Xeon)."]}